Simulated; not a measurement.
{"formula": "ScFeP", "space_group": "P2_1/m", "property": "plasma frequency and Fermi velocity", "method": {"name": "r²SCAN", "program": "The DFT code and BoltzTraP2 26.3.1", "known_error": "In our tests on 28 metals, its plasma frequencies missed the measured ones by 13% in the median and were mostly too high, most of all in the magnets Fe and FeSn, at 1.7 and 2.6 times the measured."}, "notes": ["BoltzTraP2 interpolated the bands from 1586 irreducible k-points. The sums over the Fermi surface are at 300 K, without spin–orbit coupling. The plasma frequency is Drude's, unscreened. All electrons are taken to have one mean free path λ, which isn't calculated. Correlations that make electrons heavier are left out.", "These are the figures of the magnetic order that is given, and can change much with that order.", "The remaining notes are on the crystal's structure and ground state.", "r²SCAN puts the magnetic metals Cr, Fe and Co too low in energy beside many of their compounds, so one that has been made can seem unstable, most of all where that element is among its competing phases.", "r²SCAN can give a metal moments that are too large, or that the real one lacks, and can choose the wrong order."], "caution": "The crystal's structure or ground state is in some doubt; see the notes after the results.", "structure": {"cell": {"a": 6.483, "b": 3.612, "c": 11.111, "beta": 89.74}, "sites": [["Sc", "2e", 0.0378, 0.25, 0.217], ["Sc", "2e", 0.5393, 0.25, 0.1195], ["Sc", "2e", 0.6494, 0.25, 0.4152], ["Fe", "2e", 0.0018, 0.25, 0.5775], ["Fe", "2e", 0.1258, 0.25, 0.9642], ["Fe", "2e", 0.6387, 0.25, 0.7053], ["P", "2e", 0.2469, 0.25, 0.417], ["P", "2e", 0.2591, 0.25, 0.7512], ["P", "2e", 0.7571, 0.25, 0.9138]], "relaxed_in": "r²SCAN", "starting_structure": "a calculated one from the Alexandria database"}, "values": {"plasma_frequency_eV": 1.53, "rms_fermi_velocity_1e5_m_per_s": 2.03, "resistivity_times_mean_free_path_1e-16_ohm_m2": 47.1, "lowest_plasma_frequency_eV": 1.29, "highest_plasma_frequency_eV": 1.67, "resistivity_times_mean_free_path_along_best_axis_1e-16_ohm_m2": 41.1, "resistivity_times_mean_free_path_along_worst_axis_1e-16_ohm_m2": 60.2, "spin_polarisation_of_current_percent": -45}, "ground_state": {"method": "r²SCAN", "program": "dft", "energy_above_hull_meV_per_atom": 73, "magnetic_order": "ferromagnetic"}, "notes_on_the_results": {"notes": ["The plasma frequency is 1.67 eV along b, 1.61 at 12° from the normal to the bc plane and 1.29 at 12° from c, with a root mean square of 1.53.", "The resistivity times λ is 41.1 × 10⁻¹⁶ Ω m² along b, 44.0 at 23° from the normal to the bc plane and 60.2 at 7° from [101], with a harmonic mean of 47.1.", "The mean plasma frequency is 0.81 eV for the majority spin and 1.31 eV for the minority spin, which add in squares. In these sums the two spins have 0.06 and 0.26 states per eV and atom, with root-mean-square velocities of 2.41 and 1.92 × 10⁵ m/s. With one relaxation time, the current's spin polarisation is 45%, in favour of the minority spin.", "The remaining notes are on the crystal's structure and ground state.", "Another structure of this formula, one built by analogy with a form of ScNiP, in space group Pnma, lies 11 meV per atom below the crystal."]}, "run_times": {"this_property": ["r²SCAN single point with band energies, 11 runs (18 atoms, 336 k-points, spin-polarised): from 44 s (bands at 320 k-points) to 3.1 min (bands at 396 k-points) on 16 vCPUs, summing to 18 min.", "BoltzTraP2, band interpolation and Boltzmann transport, 4 runs (18 atoms): from 4 s (15 bands, 80 irreducible k-points) to 16 s (16 bands, 1,586 irreducible k-points) on 4 vCPUs (AMD EPYC), summing to 31 s.", "Together these used 4.9 vCPU-hours."]}}